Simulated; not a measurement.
{"material": "Fd-3m LaRh₂(100) on I4/mmm TiAl₃(001)", "family": "joints between two conductors", "design": {"substrate": "TiAl3", "film": "LaRh2", "fit": 1}, "method": "One abrupt interface between two stoichiometric slabs in vacuum, at 0 K, with the film strained to the substrate. Indices are on the axes of each space group's standard setting. Each crystal was relaxed beforehand in r²SCAN+rVV10 in VASP. The learned potential PET-MAD ranked its faces and endings, and with D3 chose the arrangement, and but for magnetic metals and some other magnets set the film's thinning and inner displacements and each slab's far face, which DFT holds as they are. r²SCAN+rVV10 in our DFT code (PAW, 480 eV, dipole correction) relaxed up to 6 Å on each side of the interface, and the same atoms of each slab alone, for up to three pairs of endings. The values are those of the pair with the highest work of separation less the cost of its two cuts, which is the potential's less what the bare slabs gain in DFT.", "check_against_measurements": {"summary": "The works were compared with published values for 30 pairs. The 6 pairs of solid elements, whose values rest on estimated surface energies, were 0.27 J/m² off (root mean square), but the 24 of a metal on a carbide, nitride or boride, mostly measured as liquid drops and then raised by 28% (the median by which the solid metals' calculated surface energies exceed their liquids' measured surface tensions), were 1.3 J/m² too high on average, and their differences hardly beat predicting none (1.15 against 1.26 J/m²). The work functions of 41 faces, nearly all of elements, were 0.31 eV off, and 0.11 eV too low on average. Works between other compounds, and the distance, are unchecked. About a fifth of the library was added after this comparison: most of its magnets, ordered alloys and semimetals, every crystal of over 24 atoms, and those with Pr, Nd or a noble gas.", "properties": {"work of separation": {"bar": "missed, with an error in a change of 1.18 J/m², against a bar of 0.45 and 1.44 for predicting no change", "least_change_taken_as_resolved": "1.45 J/m²"}, "contact potential": {"bar": "missed, with an error in a change of 0.41 eV, against a bar of 0.30 and 0.82 for predicting no change", "least_change_taken_as_resolved": "0.45 eV"}}}, "warnings": ["Nothing tests how far the two crystals would react in time, or whether this interface could be grown. Other faces, endings or oxygen contents can give very different values."], "substrate": {"formula": "TiAl3", "space_group": "I4/mmm", "lattice_lengths_A": [3.816, 3.816, 8.548], "face": "(001)", "cells_in_the_ending": 1, "outer_planes_before_relaxing": "Al₂, TiAl at 2.1 Å", "on_the_relaxed_bare_face": "each element's outermost atom lies at a depth of 0.0 Å for Al and 2.0 Å for Ti", "bare_work_function_eV": 4.22}, "film": {"formula": "LaRh2", "space_group": "Fd-3m", "lattice_lengths_A": [7.628, 7.628, 7.628], "face": "(100)", "cells_in_the_ending": 1, "outer_planes_before_relaxing": "Rh₂, La at 1.0 Å, Rh₂ at 1.9 Å, La at 2.9 Å", "on_the_relaxed_bare_face": "each element's outermost atom lies at a depth of 0.0 Å for Rh and 0.3 Å for La", "note": "The lattice lengths are the unstrained crystal's, and the bare levels the strained film's.", "bare_work_function_eV": 3.93}, "fit": "1 cell of LaRh₂(100) on 2 of TiAl₃(001), with [01-1] along [110], in 29.1 Å² and 45 atoms; the film is strained by +0.0% and +0.0% in the plane and +0.0% along its normal", "values": {"work_of_separation_J_per_m2": 4.16, "shortest_distance_across_A": 2.44, "contact_potential_eV": -0.29}, "standard_errors": {}, "definitions": {"work_of_separation_J_per_m2": "The energy to part the interface into two relaxed slabs, with the film still strained.", "shortest_distance_across_A": "The shortest distance between an atom of the substrate and one of the film.", "contact_potential_eV": "The film's work function less the substrate's, on the bare faces that join."}, "search": ["the learned potential PET-MAD, with D3's dispersion, relaxed 48 placings of 6 pairs of endings, and has a work of separation of 4.26 J/m² for this one", "TiAl₃ ends, before relaxing and in one cell of its face, in Al₂, TiAl at 2.1 Å", "LaRh₂ ends, before relaxing and in one cell of its face, in Rh₂, La at 1.0 Å, Rh₂ at 1.9 Å, La at 2.9 Å"], "other_endings": ["in the same DFT with TiAl₃ ending in TiAl, Al₂ at 2.1 Å, which ranks 0.18 J/m² behind: contact potential −0.40 eV and work of separation 3.98 J/m², with a bare work function of 4.33 eV for TiAl₃ and Rh–Al nearest across (its joined cell's furthest atom, of Al, moved 0.25 Å)", "in the same DFT with LaRh₂ ending in Rh, La at 1.0 Å, Rh₂ at 1.9 Å, La at 2.9 Å (the cut goes through a plane of Rh₂, and leaves it partly filled, with Rh), which ranks 1.25 J/m² behind: contact potential −0.90 eV and work of separation 3.02 J/m², with a bare work function of 3.32 eV for LaRh₂ and Rh–Al nearest across (its joined cell's furthest atom, of Al, moved 0.27 Å)"], "bonding": "shortest distance across 2.44 Å (Rh–Al, the film's atom first); contacts within 1.17 times their covalent radii and 0.7 Å of both atoms' shortest: Rh–Al 27.5 per nm² at 2.44–2.62 Å, La–Al 6.9 per nm² at 3.09 Å", "structure": {"cell_A": [[3.816, 3.816, 0.0], [-3.816, 3.816, 0.0], [0.0, 0.0, 38.4]], "symbols": "Ti Al Al Al Ti Al Al Al Ti Al Al Al Ti Al Al Al Ti Al Al Al Ti Al Al Al La Rh Rh La Rh Rh La Rh Rh La Rh Rh La Rh Rh La Rh Rh La Rh Rh", "substrate_atoms": 24, "positions_from_the_learned_potential_A": [[-1.91, 5.72, 7.03], [-0.0, 7.63, 6.92], [1.9, 3.81, 9.07], [-0.0, 5.72, 9.07], [3.82, 3.82, 11.27], [1.91, 1.91, 11.21], [-0.0, 5.73, 13.36], [1.91, 3.82, 13.36], [-1.92, 5.71, 15.54], [0.0, 0.0, 15.43], [1.88, 3.84, 17.46], [0.02, 5.7, 17.46], [1.91, 5.72, 7.03], [-0.0, 3.81, 6.92], [-1.91, 3.81, 9.07], [-0.0, 1.91, 9.07], [-0.0, 3.82, 11.27], [1.91, 5.72, 11.21], [0.0, 1.91, 13.36], [-1.91, 3.82, 13.36], [-1.89, 1.92, 15.47], [-0.0, 3.82, 15.43], [-1.91, 3.86, 17.65], [0.04, 1.91, 17.65], [-1.02, 2.81, 31.48], [3.71, 3.71, 30.61], [-1.92, 5.71, 30.61], [0.89, 4.71, 29.61], [-0.06, 1.85, 28.79], [-1.97, 3.76, 28.8], [2.8, 2.81, 27.76], [-0.06, 3.76, 26.87], [1.85, 5.67, 26.86], [0.9, 0.9, 25.9], [-0.06, 5.67, 24.95], [1.85, 3.76, 24.95], [-1.0, 2.82, 23.97], [3.76, 3.76, 23.05], [1.85, 1.85, 23.03], [0.91, 4.73, 22.1], [-0.07, 1.83, 21.12], [-1.97, 3.73, 21.14], [2.8, 2.8, 20.22], [-0.0, 3.82, 19.27], [1.91, 5.72, 19.09]], "relaxed_positions_A": [[-1.91, 5.72, 7.03], [-0.0, 7.63, 6.92], [1.9, 3.81, 9.07], [-0.0, 5.72, 9.07], [3.82, 3.82, 11.27], [1.91, 1.91, 11.21], [-0.0, 5.72, 13.38], [1.91, 3.82, 13.38], [-1.92, 5.71, 15.58], [0.0, 0.0, 15.47], [1.88, 3.84, 17.5], [0.03, 5.7, 17.5], [1.91, 5.72, 7.03], [-0.0, 3.81, 6.92], [-1.91, 3.81, 9.07], [-0.0, 1.91, 9.07], [-0.0, 3.82, 11.27], [1.91, 5.72, 11.21], [-0.0, 1.91, 13.39], [-1.91, 3.81, 13.39], [-1.9, 1.92, 15.5], [0.0, 3.82, 15.47], [-1.92, 3.85, 17.68], [0.03, 1.9, 17.68], [-1.01, 2.82, 31.5], [3.72, 3.72, 30.63], [-1.91, 5.72, 30.63], [0.9, 4.72, 29.63], [-0.04, 1.86, 28.82], [-1.95, 3.77, 28.82], [2.82, 2.83, 27.79], [-0.05, 3.77, 26.89], [1.87, 5.68, 26.89], [0.91, 0.91, 25.92], [-0.04, 5.68, 24.97], [1.87, 3.78, 24.97], [-1.0, 2.81, 23.99], [3.77, 3.77, 23.07], [1.86, 1.86, 23.06], [0.9, 4.71, 22.16], [-0.09, 1.81, 21.14], [-2.0, 3.73, 21.15], [2.78, 2.78, 20.26], [-0.01, 3.8, 19.31], [1.91, 5.73, 19.16]], "largest_force_eV_per_A": 0.076}, "run_times": ["structure search with the learned potential PET-MAD and D3 (45 atoms): 194 s on 16 vCPUs (AMD EPYC).", "r²SCAN+rVV10 relaxation of a slab in our DFT code, 7 runs (21 to 45 atoms): 48 to 126 s each on 16 vCPUs (AMD EPYC, Intel Xeon).", "r²SCAN+rVV10 single point of a slab in our DFT code, 7 runs (21 to 45 atoms): 9 to 156 s each on 16 vCPUs (AMD EPYC, Intel Xeon)."]}